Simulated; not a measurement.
{"formula": "La2IrO5", "space_group": "I4/m", "property": "dielectric response", "method": {"name": "r²SCAN finite displacements for the vibrations and the Born charges, by forces and Berry phases, and PBEsol+U (U = 2.5 eV on Ir) perturbation theory for the electronic permittivity, at 0 K, in its magnetic order and averaged over that order's domains", "program": "dft", "known_error": "In our tests on magnetic insulators, nearly all with a U, PBEsol's electronic permittivity on its own structures was typically 17% above the measured one (17 crystals, whose mean errors ran from 5 to 40%), and in CrN, where it stood in as it does here, both permittivities were about 35% above those of one measured film, but no tested crystal had a moment on a 4d or 5d metal."}, "notes": ["The indices and the reflectance, at normal incidence, hold well below the gap and above the vibrations, and the polarisability is by Clausius and Mossotti's relation. A single permittivity is a mean over directions, and the single index and the reflectance follow from the mean electronic permittivity. The principal indices are listed lowest first, and the birefringence is their spread.", "Tensors have x along a and y in the plane of a and b, and a Born tensor is that of the atom at its site's listed position, with a row for each direction of the field. An element's sites are numbered in the structure's order.", "The listed frequencies are harmonic, at Γ and transverse, with each degenerate set given once. Stability away from Γ wasn't calculated.", "The values leave out spin–orbit coupling.", "The remaining notes are on the crystal's structure and ground state.", "The magnetic orders were compared without spin–orbit coupling, which is strong on Ir, and can change which is lowest.", "r²SCAN can choose the wrong magnetic order, or give one to a crystal that really has none."], "caution": "Some of these results are doubtful; see the notes after them.", "values": {"static_permittivity": 35.2, "electronic_permittivity": 20.3, "ionic_permittivity": 14.9, "refractive_index": 4.5, "principal_refractive_indices": [2.742, 2.742, 6.768], "birefringence": 4.026, "reflectance_below_the_gap": 0.405, "electronic_polarisability_Å3_per_formula_unit": 24.8, "static_permittivity_tensor": [[22.4, 0, 0], [0, 22.4, 0], [0, 0, 60.8]], "electronic_permittivity_tensor": [[7.52, 0, 0], [0, 7.52, 0], [0, 0, 45.8]], "born_charges_e": [{"site": "La", "mean": 4.7, "tensor": [[4.17, 0.83, 0], [0.95, 5.39, 0], [0, 0, 4.55]]}, {"site": "Ir", "mean": 2.91, "tensor": [[4.56, 0.1, 0], [-0.1, 4.56, 0], [0, 0, -0.4]]}, {"site": "O1", "mean": -2.99, "tensor": [[-2.99, 0.2, 0], [-0.2, -2.99, 0], [0, 0, -2.99]]}, {"site": "O2", "mean": -2.33, "tensor": [[-2.16, 0.82, -0.17], [0.9, -3.41, 0.16], [0.99, -1.84, -1.43]]}], "infrared_active_frequencies_cm-1": [102, 113, 154, 195, 280, 304, 308, 334, 427, 577, 604], "permittivity_that_each_adds": [2.51, 0.07, 5.3, 0.12, 1.16, 2.39, 0.81, 0.21, 1.06, 0.41, 0.88], "other_optical_frequencies_cm-1": [99, 111, 128, 133, 142, 154, 158, 206, 214, 235, 273, 295, 351, 352, 367, 369, 385, 482, 491, 591, 642, 736], "highest_polar_longitudinal_frequency_cm-1": 678}, "structure": {"cell": {"a": 9.074, "c": 5.841}, "sites": [["La", "8h", 0.1072, 0.3199, 0], ["Ir", "4e", 0, 0, 0.2658], ["O", "4d", 0, 0.5, 0.25], ["O", "16i", 0.0943, 0.8107, 0.2454]], "relaxed_in": "r²SCAN", "starting_structure": "a calculated one from the Open Quantum Materials Database"}, "ground_state": {"method": "r²SCAN", "program": "dft", "energy_above_hull_meV_per_atom": 28, "magnetic_order": "antiferromagnetic", "kind_of_order_is_decided_in_this_method": false}, "notes_on_the_results": {"notes": ["Perturbation theory here doesn't take r²SCAN with spin, so the electronic permittivity is PBEsol+U's, on the same structure. HSE06 gave no electronic permittivity. The response to a field didn't converge with the k-points of our usual mesh, and no finer one was run. So PBEsol stood in for HSE06, with a U of 2.5 eV on Ir. In our tests PBEsol+U's value was 8 to 34% above HSE06's in seven magnets, and 81% in one with a narrow gap, so it doesn't compare well with another crystal's in HSE06.", "Of the 14.9 that the ions add to the mean permittivity, 5.30 comes from the vibration at 154 cm⁻¹ (kinetic energy 62% La, 28% Ir and 10% O), 2.51 from that at 102 cm⁻¹ (50% Ir and 42% La) and 2.39 from that at 304 cm⁻¹ (90% O). The polar vibrations' mean frequency, weighted by what each adds and taken over inverse squares, is 167 cm⁻¹.", "The lowest optical vibration's kinetic energy is 70% La and 28% Ir, and the highest one's 100% O.", "With so narrow a gap the electronic permittivity can be far off.", "Whether it has a gap depends on its magnetic state, since it is a metal in at least one other that was tried.", "The structure's symmetry forbids piezoelectricity.", "A comparison in PBEsol, with a U of 2.5 eV on Ir, on the crystal relaxed again, gave no result. In PBEsol+U the least direct gap is only 0.26 eV, under our limit of 0.3 eV, below which the response to a field may not be converged. That relaxation, and any run in PBEsol with phonons or Berry phases, count in this record's times, but not in its values.", "The remaining notes are on the crystal's structure and ground state.", "The magnetic order is undecided, since the states that were compared may fill their orbitals differently.", "A distortion to a lower symmetry strains the crystal by up to 1.3% and shifts atoms by up to 0.04 Å, which is averaged out in the structure that is given.", "The ground state's band edges weren't searched for again with spin–orbit coupling, so its gap with that may be too wide.", "Without a U, the gap in r²SCAN of a compound with moments on an open d shell can be several times too narrow."]}, "run_times": {"this_property": ["r²SCAN finite-difference Γ-point phonons with their ground state (32 atoms, 84 k-points, spin-polarised): 4.7 h on 16 vCPUs (AMD EPYC).", "r²SCAN single point with Berry-phase polarisation, 97 runs (32 atoms, 144 k-points, spin-polarised): 8.6 to 20 min each on 16 vCPUs (AMD EPYC), summing to 18 h.", "HSE06 single point (32 atoms, 18 k-points, spin-polarised): 4.0 min on 16 vCPUs (AMD EPYC).", "HSE06 DFPT permittivity and Born charges with their ground state (32 atoms, 18 k-points, spin-polarised): 1.7 h on 32 vCPUs (AMD EPYC).", "PBEsol+U single point, 6 runs (32 atoms, spin-polarised): from 22 s (24 k-points) to 62 s (96 k-points) on 16 vCPUs (AMD EPYC), summing to 3.7 min.", "PBEsol+U search for the lowest filling of the orbitals (32 atoms, 6 k-points, spin-polarised, light settings): 27 s on 4 vCPUs (AMD EPYC).", "PBEsol+U single point with band energies, 6 runs (32 atoms, 84 k-points, spin-polarised): from 84 s (bands at 30 k-points) to 4.6 min (bands at 191 k-points) on 16 vCPUs (AMD EPYC), summing to 16 min.", "PBEsol+U DFPT permittivity and Born charges with their ground state (32 atoms, 84 k-points, spin-polarised): 2.3 h on 32 vCPUs (Intel Xeon).", "PBEsol+U relaxation, 2 runs (32 atoms, spin-polarised): 69 s (84 k-points, 2 steps) and 85 s (48 k-points, 9 steps) on 16 vCPUs (AMD EPYC).", "Together these used 492 vCPU-hours."]}}